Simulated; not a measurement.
{"formula": "CaLa2Cu4Si4", "space_group": "Immm", "property": "plasma frequency and Fermi velocity", "method": {"name": "r²SCAN", "program": "The DFT code and BoltzTraP2 26.3.1", "known_error": "In our tests on 28 metals, its plasma frequencies missed the measured ones by 13% in the median and were mostly too high, most of all in the magnets Fe and FeSn, at 1.7 and 2.6 times the measured."}, "notes": ["BoltzTraP2 interpolated the bands from 507 irreducible k-points. The sums over the Fermi surface are at 300 K, without spin–orbit coupling. The plasma frequency is Drude's, unscreened. All electrons are taken to have one mean free path λ, which isn't calculated. Correlations that make electrons heavier are left out."], "structure": {"cell": {"a": 4.144, "b": 4.237, "c": 23.854}, "sites": [["Ca", "2a", 0, 0, 0], ["La", "4j", 0.5, 0, 0.1512], ["Cu", "4i", 0, 0, 0.2497], ["Cu", "4j", 0.5, 0, 0.4038], ["Si", "4i", 0, 0, 0.4504], ["Si", "4j", 0.5, 0, 0.3027]], "relaxed_in": "r²SCAN", "starting_structure": "a calculated one from the Open Quantum Materials Database"}, "values": {"plasma_frequency_eV": 3.16, "rms_fermi_velocity_1e5_m_per_s": 4.24, "resistivity_times_mean_free_path_1e-16_ohm_m2": 23.2, "lowest_plasma_frequency_eV": 2.2, "highest_plasma_frequency_eV": 3.89, "resistivity_times_mean_free_path_along_best_axis_1e-16_ohm_m2": 17.1, "resistivity_times_mean_free_path_along_worst_axis_1e-16_ohm_m2": 48.1}, "ground_state": {"method": "r²SCAN", "program": "dft", "energy_above_hull_meV_per_atom": 11, "magnetic_order": "none"}, "notes_on_the_results": {"notes": ["The plasma frequency is 3.89 eV along a, 3.14 along b and 2.20 along c, with a root mean square of 3.16. On their own k-mesh, these sums have 0.40 states per eV and atom at the Fermi level.", "The resistivity times λ is 17.1 × 10⁻¹⁶ Ω m² along a, 20.0 along b and 48.1 along c, with a harmonic mean of 23.2."]}, "run_times": {"this_property": ["r²SCAN single point with band energies, 5 runs (11 atoms, 200 k-points): from 13 s (bands at 82 k-points) to 21 s (bands at 320 k-points) on 16 vCPUs (AMD EPYC), summing to 85 s.", "BoltzTraP2, band interpolation and Boltzmann transport, 3 runs (11 atoms, 7 bands): from 4 s (186 irreducible k-points) to 6 s (507 irreducible k-points) on 4 vCPUs (AMD EPYC), summing to 15 s.", "Together these used 24 vCPU-minutes."]}}